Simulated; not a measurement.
{"formula": "ScZrTe4", "space_group": "P2/m", "property": "electric field gradients and quadrupole couplings", "method": {"name": "r²SCAN+rVV10", "program": "our DFT code", "known_error": "In our tests on 74 crystals, 83 quadrupole couplings of various elements lay typically 10% from the measured ones, and within 25% four times in five, though small ones can be far off."}, "notes": ["The gradients are for atoms at rest. Vzz is the tensor's principal value of largest size. A coupling is the size of eQVzz/h, for the isotope's tabulated quadrupole moment Q (Stone, IAEA, INDC(NDS)-0833, 2021). A site's number counts its element's sites in the structure's order.", "Spin–orbit coupling is left out, which can move the gradients at and beside Te. In our tests it moved some heavy elements' by next to nothing, and Bi's in Bi₂Se₃ by over half."], "caution": "Some of these results are doubtful; see the notes after them.", "values": {"sites": {"Sc": {"Vzz_1e21_V_per_m2": -1.19, "asymmetry": 0.36, "Vzz_axis": "at 50° to its shortest bond (to Te)", "isotope": "45Sc", "quadrupole_coupling_size_MHz": 6.35, "highest_NQR_line_MHz": 1.34}, "Zr": {"Vzz_1e21_V_per_m2": -2.81, "asymmetry": 0.48, "isotope": "91Zr", "quadrupole_coupling_size_MHz": 12.0, "highest_NQR_line_MHz": 3.45}, "Te1": {"Vzz_1e21_V_per_m2": -2.59, "asymmetry": 0.22}, "Te2": {"Vzz_1e21_V_per_m2": -1.72, "asymmetry": 0.94}}}, "structure": {"cell": {"a": 6.651, "b": 3.987, "c": 6.912, "beta": 90.09}, "sites": [["Sc", "1a", 0, 0, 0], ["Zr", "1f", 0, 0.5, 0.5], ["Te", "2m", 0.2652, 0, 0.3342], ["Te", "2n", 0.2627, 0.5, 0.8325]], "relaxed_in": "r²SCAN+rVV10", "starting_structure": "a calculated one from the Alexandria database"}, "ground_state": {"method": "r²SCAN+rVV10", "program": "our DFT code", "energy_above_hull_meV_per_atom": 62, "magnetic_order": "none"}, "repeats": [{"of": "a calculation of field gradients", "report": ["Electric field gradients at Sc, by VASP in r²SCAN+rVV10, for the crystal at rest. Vzz is the tensor's principal value of largest size, in 10²¹ V/m², and η its asymmetry. C_Q is the size of eQVzz/h, for ⁴⁵Sc, which has spin 7/2 and Q = −220 mb. Every atom is held where it was in our DFT code's calculation of the field gradients.", "Sc: Vzz = −1.26 at 50° to its shortest bond (to Te) and η = 0.37, so ⁴⁵Sc has C_Q = 6.69 MHz and its highest NQR line at 1.41 MHz.", "Vzz at other sites: Zr −2.80, Te1 −2.32, Te2 −1.51 (with η = 0.87, so of unsure sign).", "Spin–orbit coupling is left out, which can move the gradients at and beside Te.", "In our tests in r²SCAN, gradients of over 10²¹ V/m² differed between the two codes by 2.5% in the median, and by 14% or more at one site in ten.", "The number of sites follows from the structure, which the repeat holds, so it isn't checked."]}], "notes_on_the_results": {"notes": ["At Zr, Te1 and Te2, a coarser mesh of k-points may change the gradient by up to a quarter, or by 0.04 × 10²¹ V/m² where it is small.", "Where the asymmetry is near 1, Vzz's sign and axis say little."]}, "run_times": {"this_property": ["Our DFT code, r²SCAN+rVV10 single point with electric field gradients, 2 runs (6 atoms): 15 s (1,008 k-points) and 26 s (2,160 k-points) on 16 vCPUs (AMD EPYC)."]}}